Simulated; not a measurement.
{"formula": "Ca2V3O8", "space_group": "P6_3", "property": "refractive index and optical absorption", "method": {"name": "r²SCAN+U by independent particles, moved to HSE06's gap, without excitons, local fields, phonons or spin–orbit coupling", "program": "dft", "known_error": "We have no test on magnets, and in our tests on 54 other crystals with direct gaps over 1.2 eV, it missed the refractive index measured below the gap by 3% on average."}, "notes": ["The onsets share the error of HSE06's gap. In our tests on seven magnetic oxides of Ti or V, HSE06's gap was 0.9 to 2.2 eV wider than the measured one.", "The remaining notes are on the crystal's structure and ground state.", "r²SCAN+U can choose the wrong magnetic order, or give one to a crystal that really has none.", "A U can give moments to a compound with one d electron that really has none, as it does the metal SrVO₃, and VO₂, whose ions really pair."], "caution": "Some of these results are doubtful; see the notes after them.", "values": {"refractive_index_at_long_wavelengths": 2.09, "electronic_permittivity": 4.37, "refractive_index_at_589_nm": 2.17, "refractive_index_at_589_nm_by_polarisation": {"across c": 2.23, "along c": 2.02}, "birefringence_at_long_wavelengths": 0.182, "birefringence_at_589_nm": 0.218, "abbe_number": 18, "onset_of_direct_absorption_at_1_per_μm_eV": 3.16, "onset_above_band_gap_eV": 0.11, "onset_of_direct_absorption_at_10_per_μm_eV": 4.54, "direct_absorption_at_589_nm_per_μm": 0, "efficiency_of_an_ideal_solar_cell_0.5_μm_thick_by_direct_absorption_percent": 2.9}, "structure": {"cell": {"a": 5.962, "c": 10.506}, "sites": [["Ca", "2b", "1/3", "2/3", 0], ["Ca", "2b", "1/3", "2/3", 0.4158], ["V", "6c", 0.1484, 0.3265, 0.6904], ["O", "2a", 0, 0, 0.091], ["O", "2b", "1/3", "2/3", 0.7876], ["O", "6c", 0.0429, 0.5347, 0.589], ["O", "6c", 0.137, 0.8284, 0.2832]], "relaxed_in": "r²SCAN+U (U = 1 eV on V)", "starting_structure": "a calculated one from the Alexandria database"}, "ground_state": {"method": "r²SCAN+U", "program": "dft", "energy_above_hull_meV_per_atom": 129, "magnetic_order": "antiferromagnetic"}, "notes_on_the_results": {"notes": ["Every transition is moved up by 1.61 eV, which makes the least direct gap 3.13 eV, as in HSE06. The band gap in HSE06 is 3.04 eV, and without phonons nothing is absorbed between the two.", "The transition across r²SCAN+U's least direct gap is forbidden or nearly so: its Kane energy 2|p|²/m is under 0.01 eV. The first transition at that point whose mean Kane energy is 1 eV or more lies 2.78 eV higher.", "Some polarisation reaches 1 per μm at 3.15 eV, and at 3.37 eV all of them do, a spread of 0.22 eV. By axis, it is first reached at 3.15 eV across c and 3.37 eV along c.", "Up to 10 eV, the mean ε₂, smoothed, has peaks of 0.79 at 3.5 eV, 4.4 at 5.7 eV and 6.3 at 8.2 eV.", "Sunlight (AM1.5G) offers 1.6 mA/cm² above the band gap of 3.04 eV, of which a film 500 nm thick on a mirror, with no reflection at its front, absorbs 1.2 by direct transitions. With only the radiative loss of a perfect absorber with that gap, a film's efficiency would be 2.9%. That is as uncertain as the absorption near the edge.", "The shift exceeds the gap that it corrects, so the strength of the absorption near the edge is uncertain. Where that absorption is strong, the index is uncertain too, even at long wavelengths. In a magnet one shift for all transitions is crude, and those within an ion's own shell, which colour many such crystals, are missing.", "The order of its spins splits polarisations that the given structure makes alike, so the spread of the onsets is unsure, and the birefringence may owe something to that order.", "The remaining notes are on the crystal's structure and ground state.", "Another structure of this formula, one from the Materials Project in space group C2/m, lies 106 meV per atom below the crystal."]}, "run_times": {"this_property": ["HSE06 single point with band energies (52 atoms, 12 k-points, bands at 6 k-points, spin-polarised): 3.2 min on 32 vCPUs (AMD EPYC).", "r²SCAN+U single point with independent-particle optics (52 atoms, 96 k-points, 244 empty bands, spin-polarised): 3.1 h on 32 vCPUs (AMD EPYC).", "r²SCAN+U single point with independent-particle optics (52 atoms, 96 k-points, 1 k-point for the optics, 171 empty bands, spin-polarised): 14 min on 16 vCPUs (AMD EPYC).", "Together these used 104 vCPU-hours."]}}